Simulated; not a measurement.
{"formula": "Mg6Se5S", "space_group": "C2/m", "property": "effective masses", "method": {"name": "r²SCAN without spin–orbit coupling or phonons, as the bare bands' conductivity masses, averaged over each edge's carriers at 300 K", "program": "The DFT code and BoltzTraP2 26.3.1", "known_error": "In our tests against HSE06 with spin–orbit coupling, r²SCAN's mean masses were 8% off for the electrons of 12 semiconductors and 13% off for the holes of nine, which were mostly too light."}, "notes": ["A carrier's mass is the harmonic mean over directions.", "The distance to the next band is the least at one k-point, among the states within 0.1 eV of the edge.", "Coordinates of k are in the reciprocal axes of the conventional cell.", "The remaining notes are on the crystal's structure and ground state.", "The gap in r²SCAN is typically 20 to 30% too narrow, by our tests."], "structure": {"cell": {"a": 6.65, "b": 11.519, "c": 6.647, "beta": 109.48}, "sites": [["Mg", "4i", 0.2573, 0, 0.7465], ["Mg", "8j", 0.2447, 0.3375, 0.7467], ["Se", "2a", 0, 0, 0], ["Se", "4g", 0, 0.3331, 0], ["Se", "4h", 0, 0.1669, 0.5], ["S", "2d", 0, 0.5, 0.5]], "relaxed_in": "r²SCAN", "starting_structure": "a calculated one from the Alexandria database"}, "values": {"electron_mass_mₑ": 0.32, "electron_masses_by_direction_mₑ": {"at 2° from the normal to the bc plane": 0.32, "along b": 0.32, "at 2° from c": 0.32}, "electron_density_of_states_mass_mₑ": 0.67, "effective_density_of_conduction_states_at_300_K_per_cm3": 1.4e+19, "conduction_bottom_at": "zone-boundary point k = (0.5, 0.5, −0.5)", "distance_to_the_next_conduction_band_eV": 1.65, "hole_mass_mₑ": 0.89, "hole_masses_by_direction_mₑ": {"at 4° from the normal to the bc plane": 0.68, "along b": 0.95, "at 4° from c": 1.2}, "hole_density_of_states_mass_mₑ": 2.7, "effective_density_of_valence_states_at_300_K_per_cm3": 1.1e+20, "valence_top_at": "Γ", "distance_to_the_next_valence_band_eV": 0.0}, "ground_state": {"method": "r²SCAN", "program": "dft", "energy_above_hull_meV_per_atom": 16, "magnetic_order": "none"}, "run_times": {"this_property": ["r²SCAN single point with band energies, 5 runs (12 atoms, 36 k-points): from 6 s (bands at 77 k-points) to 27 s (bands at 320 k-points) on 16 vCPUs, summing to 1.7 min.", "BoltzTraP2, band interpolation and Boltzmann transport (12 atoms, 4 bands, 586 irreducible k-points): 4 s on 4 vCPUs (AMD EPYC).", "Together these used 27 vCPU-minutes."]}}